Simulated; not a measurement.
{"formula": "Sr2Fe3O3S2", "space_group": "Pbam", "property": "electric field gradients and quadrupole couplings", "method": {"name": "r²SCAN", "program": "dft", "known_error": "In our tests on 74 crystals, none a known magnet or with a U, 83 quadrupole couplings lay typically 10% from the measured ones, but small ones can be far off, and in four salts with nearly degenerate d orbitals Fe's Mössbauer splittings were mostly 1.6 to 3 times too large."}, "notes": ["The gradients are for atoms at rest. Vzz is the tensor's principal value of largest size. A coupling is the size of eQVzz/h, for the isotope's tabulated quadrupole moment Q (Stone, IAEA, INDC(NDS)-0833, 2021). A site's number counts its element's sites in the structure's order.", "The remaining notes are on the crystal's structure and ground state.", "r²SCAN can choose the wrong magnetic order, or give one to a crystal that really has none.", "r²SCAN puts the magnetic metals Cr, Fe and Co too low in energy beside many of their compounds, so this crystal's energy above the hull may be too high."], "caution": "Some of these results are doubtful; see the notes after them.", "structure": {"cell": {"a": 7.653, "b": 9.904, "c": 3.922}, "sites": [["Sr", "4g", 0.0909, 0.3417, 0], ["Fe", "2a", 0, 0, 0], ["Fe", "4h", 0.2469, 0.5851, 0.5], ["O", "2d", 0, 0.5, 0.5], ["O", "4g", 0.2325, 0.091, 0], ["S", "4h", 0.1008, 0.8404, 0.5]], "relaxed_in": "r²SCAN", "starting_structure": "a calculated one from the Open Quantum Materials Database"}, "values": {"sites": {"Sr": {"Vzz_1e21_V_per_m2": 2.93, "asymmetry": 0.54, "isotope": "87Sr", "quadrupole_coupling_size_MHz": 21.6, "highest_NQR_line_MHz": 3.52}, "Fe1": {"Vzz_1e21_V_per_m2": 6.63, "asymmetry": 0.07}, "Fe2": {"Vzz_1e21_V_per_m2": 7.31, "asymmetry": 0.99}, "O1": {"Vzz_1e21_V_per_m2": 5.51, "asymmetry": 0.53, "Vzz_axis": "towards a neighbouring Fe", "isotope": "17O", "quadrupole_coupling_size_MHz": 3.41, "highest_NQR_line_MHz": 0.975}, "O2": {"Vzz_1e21_V_per_m2": -2.97, "asymmetry": 0.84, "isotope": "17O", "quadrupole_coupling_size_MHz": 1.84, "highest_NQR_line_MHz": 0.499}, "S": {"Vzz_1e21_V_per_m2": 2.77, "asymmetry": 0.13, "isotope": "33S", "quadrupole_coupling_size_MHz": 4.65, "highest_NQR_line_MHz": 2.33}}}, "ground_state": {"method": "r²SCAN", "program": "dft", "energy_above_hull_meV_per_atom": 74, "magnetic_order": "antiferromagnetic"}, "notes_on_the_results": {"notes": ["By Löwdin's projections, O1's p orbital along the axis of Vzz holds 1.64 electrons, and the two across it 1.73 each on average; O2's p orbital along the axis of Vzz holds 1.75 electrons, and the two across it 1.70 each on average. These counts move charge from anions to cations, so they compare only between sites with like neighbours, and to about 0.03 electron. In our tests an imbalance of under 0.2 electron followed the gradient poorly.", "The gradients are those of the magnetic state, whose order, uneven filling of the orbitals or slight distortion can give a site a gradient or an asymmetry that the structure's symmetry forbids. Where it makes a site's atoms differ, the largest is given. Vzz runs from +2.48 to +2.77 at S. An NQR line leaves out the hyperfine field of that order, which would split it.", "Where the asymmetry is near 1, Vzz's sign and axis say little.", "The remaining notes are on the crystal's structure and ground state.", "In its magnetic order, a distortion shifts atoms by up to 0.08 Å, which is averaged out in the structure that is given.", "Without a U, the gap in r²SCAN of a compound with moments on an open d shell can be several times too narrow."]}, "run_times": {"this_property": ["r²SCAN single point with electric field gradients (40 atoms, 60 k-points, spin-polarised): 85 s on 16 vCPUs (AMD EPYC).", "r²SCAN single point (40 atoms, 60 k-points, spin-polarised): 94 s on 16 vCPUs (AMD EPYC).", "Together these used 48 vCPU-minutes."]}}